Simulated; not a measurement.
{"formula": "C12H8Ag2FeN8", "space_group": "C2/c", "property": "band gap", "method": {"name": "HSE06, without phonons or spin–orbit coupling, but for the values that name the coupling", "program": "dft", "known_error": "In our tests on eight compounds of Cr, Fe, Co or Ni without moments, HSE06's gap was always wider than the measured one, by 0.5 to 2.3 eV, about as much as it lay above plain r²SCAN's."}, "notes": ["If this gap lies between the filled and the empty d levels of Fe, HSE06 may overstate it, since in pyrite it sets such levels over 1 eV farther apart than GW does (Zhang and Jiang, 2021, Front. Chem. 9, 747972).", "Coordinates of k are in the reciprocal axes of the conventional cell."], "caution": "The crystal's structure or ground state is in some doubt; see the notes after the results.", "values": {"band_gap_eV": 3.1, "gap_type": "indirect, but nearly direct", "valence_top_at": "zone-boundary point k = (0, 1, 0)", "conduction_bottom_at": "Γ", "least_direct_gap_eV": 3.13, "least_direct_gap_at": "Γ", "band_gap_with_spin_orbit_eV": 3.09}, "structure": {"cell": {"a": 6.813, "b": 15.628, "c": 13.19, "beta": 97.88}, "sites": [["Ag", "4e", 0, 0.3302, 0.25], ["Ag", "4e", 0, 0.5131, 0.25], ["Fe", "4a", 0, 0, 0], ["C", "8f", 0.0467, 0.314, 0.9236], ["C", "8f", 0.0851, 0.1582, 0.1156], ["C", "8f", 0.1398, 0.257, 0.8659], ["C", "8f", 0.1507, 0.3865, 0.9596], ["C", "8f", 0.2139, 0.3795, 0.3681], ["C", "8f", 0.2348, 0.4831, 0.6676], ["N", "8f", 0.156, 0.0075, 0.392], ["N", "8f", 0.162, 0.0997, 0.0575], ["N", "8f", 0.1772, 0.0775, 0.5781], ["N", "8f", 0.1766, 0.2275, 0.1553], ["H", "8f", 0.0645, 0.1471, 0.3691], ["H", "8f", 0.102, 0.3032, 0.559], ["H", "8f", 0.0699, 0.1979, 0.8365], ["H", "8f", 0.0861, 0.4336, 1.0051]], "relaxed_in": "r²SCAN+rVV10", "starting_structure": "a measured one from the Crystallography Open Database"}, "ground_state": {"method": "r²SCAN+rVV10", "program": "dft", "energy_above_hull_meV_per_atom": 286, "band_gap_eV": 1.79, "magnetic_order": "none"}, "notes_on_the_results": {"notes": ["The gap with spin–orbit coupling is HSE06's, less the 0.01 eV that the coupling takes from the gap in r²SCAN on this structure.", "The remaining notes are on the crystal's structure and ground state.", "Its volume ends 12% smaller and its cell's c ends 7% shorter than in the measured structure from which it began, which is beyond the usual error.", "An atom of Fe has a shortest bond of 1.89 Å, against 2.12 in the starting structure. So it may have ended in a lower spin state than the real crystal's, and then the structure, moments and gap aren't the real one's."]}, "run_times": {"this_property": ["HSE06 single point with band energies (62 atoms, 20 k-points, bands at 3 k-points): 45 s on 32 vCPUs (AMD EPYC).", "r²SCAN single point, 2 runs (62 atoms): 9 s (16 k-points) and 26 s (75 k-points) on 16 vCPUs (AMD EPYC).", "r²SCAN single point with band energies, 3 runs (62 atoms, 16 k-points): from 21 s (bands at 15 k-points) to 24 s (bands at 39 k-points) on 16 vCPUs (AMD EPYC), summing to 67 s.", "r²SCAN+SOC single point with band energies (62 atoms, 16 k-points, with a search for the band edges over many further k-points): 37 s on 16 vCPUs (AMD EPYC).", "Together these used 61 vCPU-minutes.", "Of these, the runs added for a study of the band edges with spin–orbit coupling (methods run: r²SCAN, r²SCAN+SOC) used 37 vCPU-minutes.", "A calculation may also rest on runs that weren't added for it."]}}